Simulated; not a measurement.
{"formula": "Ni2SnTe", "space_group": "P-6m2", "property": "band gap", "method": {"name": "HSE06, without phonons or spin–orbit coupling, but for the values that name the coupling", "program": "dft", "known_error": "In our tests HSE06 closed several narrow gaps, of up to 0.3 eV, and an optical one of 0.75 eV. A zero can also be false where the real crystal has a lower symmetry."}, "notes": ["The calculation keeps the crystal's symmetry, so it could miss a gap that needs orbitals or charges to order, or atoms to pair."], "structure": {"cell": {"a": 3.942, "c": 5.17}, "sites": [["Ni", "2g", 0, 0, 0.2504], ["Sn", "1c", "1/3", "2/3", 0], ["Te", "1f", "2/3", "1/3", 0.5]], "relaxed_in": "r²SCAN", "starting_structure": "a calculated one, made by putting other elements into a structure from the Materials Project or the Crystallography Open Database and relaxing it with the learned potential PET-OMat"}, "values": {"band_gap_eV": 0.0, "band_gap_with_spin_orbit_eV": 0.0}, "ground_state": {"method": "r²SCAN", "program": "dft", "energy_above_hull_meV_per_atom": 23, "band_gap_eV": 0.0, "band_gap_with_spin_orbit_eV": 0.0, "magnetic_order": "none"}, "notes_on_the_results": {"notes": ["When HSE06 is made self-consistent with spin–orbit coupling, there is still no gap."]}, "run_times": {"this_property": ["HSE06 single point with band energies (4 atoms, 294 k-points, bands at 3 k-points): 42 s on 16 vCPUs (AMD EPYC).", "HSE06 single point (4 atoms, 294 k-points): 19 s on 16 vCPUs (AMD EPYC).", "r²SCAN+SOC single point with band energies (4 atoms, 567 k-points, with a search for the band edges over many further k-points): 9 s on 16 vCPUs (AMD EPYC).", "HSE06+SOC single point with band energies (4 atoms, 294 k-points, bands at 2 k-points): 2.9 min on 16 vCPUs (AMD EPYC).", "Together these used 66 vCPU-minutes."]}}